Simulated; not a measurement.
{"formula": "Ti8CuAg3", "space_group": "P4/mmm", "property": "electric field gradients and quadrupole couplings", "method": {"name": "r²SCAN", "program": "dft", "known_error": "In our tests on 74 crystals, 83 quadrupole couplings of various elements lay typically 10% from the measured ones, and within 25% four times in five, though small ones can be far off."}, "notes": ["The gradients are for atoms at rest. Vzz is the tensor's principal value of largest size. A coupling is the size of eQVzz/h, for the isotope's tabulated quadrupole moment Q (Stone, IAEA, INDC(NDS)-0833, 2021). A site's number counts its element's sites in the structure's order."], "caution": "Some of these results are doubtful; see the notes after them.", "structure": {"cell": {"a": 2.934, "c": 23.151}, "sites": [["Ti", "2g", 0, 0, 0.1547], ["Ti", "2g", 0, 0, 0.3311], ["Ti", "2h", 0.5, 0.5, 0.0737], ["Ti", "2h", 0.5, 0.5, 0.4116], ["Cu", "1a", 0, 0, 0], ["Ag", "1b", 0, 0, 0.5], ["Ag", "2h", 0.5, 0.5, 0.2429]], "relaxed_in": "r²SCAN", "starting_structure": "a guess, made by putting other elements into another crystal's structure, and relaxing or resizing it with learned potentials"}, "values": {"sites": {"Ti1": {"Vzz_1e21_V_per_m2": 0.69, "asymmetry": 0.0, "isotope": "49Ti", "quadrupole_coupling_size_MHz": 4.11, "highest_NQR_line_MHz": 0.881}, "Ti2": {"Vzz_1e21_V_per_m2": 0.73, "asymmetry": 0.0, "isotope": "49Ti", "quadrupole_coupling_size_MHz": 4.37, "highest_NQR_line_MHz": 0.936}, "Ti3": {"Vzz_1e21_V_per_m2": -0.04}, "Ti4": {"Vzz_1e21_V_per_m2": 0.69, "asymmetry": 0.0, "isotope": "49Ti", "quadrupole_coupling_size_MHz": 4.11, "highest_NQR_line_MHz": 0.881}, "Cu": {"Vzz_1e21_V_per_m2": -4.25, "asymmetry": 0.0, "Vzz_axis": "along c", "isotope": "63Cu", "quadrupole_coupling_size_MHz": 22.6, "highest_NQR_line_MHz": 11.3}, "Ag1": {"Vzz_1e21_V_per_m2": -4.6, "asymmetry": 0.0}, "Ag2": {"Vzz_1e21_V_per_m2": -4.71, "asymmetry": 0.0}}}, "ground_state": {"method": "r²SCAN", "program": "dft", "energy_above_hull_meV_per_atom": 0, "magnetic_order": "none"}, "notes_on_the_results": {"notes": ["By Löwdin's projections, Cu's d orbitals hold 9.67 electrons, and dxy + dx²−y² − (dxz + dyz)/2 − dz² is −0.02, with z along the axis of Vzz. These counts move charge from anions to cations, so they compare only between sites with like neighbours, and to about 0.03 electron. A positive imbalance makes Vzz more positive, but uneven p orbitals, which aren't counted, often outweigh it.", "At Ti1, Ti2, Ti3, Ti4, Ag1 and Ag2, a coarser mesh of k-points may change the gradient by up to a quarter, or by 0.04 × 10²¹ V/m² where it is small.", "At Ti3 the asymmetry comes out as 0.00, and 49Ti's coupling and highest NQR line as 0.216 and 0.046 MHz. Only Vzz is given as a value, and it shows only that the gradient is near zero, since in a metal so small a one may be mostly the k-mesh's noise."]}, "run_times": {"this_property": ["r²SCAN single point with electric field gradients (12 atoms, 900 k-points): 16 s on 16 vCPUs (AMD EPYC).", "r²SCAN single point with electric field gradients (12 atoms, 576 k-points): 44 s on 4 vCPUs (AMD EPYC).", "r²SCAN single point (12 atoms, 576 k-points): 65 s on 4 vCPUs (AMD EPYC).", "Together these used 12 vCPU-minutes."]}}